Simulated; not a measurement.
{"formula": "Rb3LaSb2Te6", "space_group": "C2/m", "property": "Bader charges", "method": {"name": "r²SCAN+rVV10, with Bader's analysis of the density", "program": "our DFT code", "known_error": "In our tests on over 100 crystals, our DFT code's and VASP's mean charges of an element differed by 0.01 e in the median, and by about 0.3 e at most, in perchlorates, where our DFT code's match a calculation with all the electrons."}, "notes": ["A Bader charge is not an oxidation state: in a salt it's usually smaller, and in an alloy it also counts how the atoms share the space.", "Our own script averages the atoms' charges, and gives any maximum of the density on a bond between two like atoms of a non-metal or metalloid to those atoms.", "The values leave out spin–orbit coupling.", "The remaining notes are on the crystal's structure and ground state.", "The gap in r²SCAN+rVV10 is typically 20 to 30% too narrow, by our tests.", "With spin–orbit coupling a gap in r²SCAN+rVV10 is usually too narrow, so it needn't be nearer the real one than the gap without."], "values": {"mean_charges_e": {"Rb": 0.77, "La": 1.74, "Sb": 0.75, "Te": -0.92}, "mean_basin_volumes_Å3": {"Rb": 30.3, "La": 24.0, "Sb": 25.7, "Te": 48.7}}, "structure": {"cell": {"a": 7.916, "b": 13.714, "c": 8.848, "beta": 107.4}, "sites": [["Rb", "2a", 0, 0, 0], ["Rb", "4g", 0, 0.337, 0], ["La", "2d", 0, 0.5, 0.5], ["Sb", "4h", 0, 0.1672, 0.5], ["Te", "4i", 0.2211, 0, 0.7017], ["Te", "8j", 0.2411, 0.3269, 0.7032]], "relaxed_in": "r²SCAN+rVV10", "starting_structure": "a calculated one from the Alexandria database"}, "ground_state": {"method": "r²SCAN+rVV10", "program": "our DFT code", "energy_above_hull_meV_per_atom": 10, "magnetic_order": "none"}, "run_times": {"this_property": ["Our DFT code, r²SCAN+rVV10 single point with Bader charges (12 atoms, 100 k-points): 16 s on 16 vCPUs (Intel Xeon)."]}}